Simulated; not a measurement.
{"formula": "HgZn2Te3", "space_group": "Cc", "property": "point defect", "of": {"defect": "La on Hg's site"}, "method": {"name": "r²SCAN+rVV10 supercell at one k-point, searched from several starting structures in PBEsol, corrected for its size, and set against HSE06's band edges", "program": "VASP 6.6.1, with our DFT code for the band edges and the permittivity, and pydefect 0.10.1 for the correction"}, "notes": ["Charges from +1 to −1 were calculated, in a supercell of 48 atoms whose images lie 11.6 Å apart. There, at one mean-value k-point, away from Γ, VASP relaxed twelve defect structures with PBEsol, and then, with r²SCAN+rVV10, the best at each charge that the defect held. A relaxation stops, often at its first step in the second functional, once it is predicted to gain under 4 meV more in the first or 8 meV in the second, and that gain is counted. One that runs out of steps may have up to 50 meV left. The size correction (after Kumagai and Oba) uses a static permittivity of 13.3 to 13.6 by axis.", "Where La has a partly filled d or f shell, its levels are less sure, since r²SCAN misplaces such a shell.", "The remaining notes are on the crystal's structure and ground state.", "Without spin–orbit coupling, a narrow gap in r²SCAN+rVV10 of a compound of Sb, Te, Hg or Tl can be too wide as well as too narrow.", "With spin–orbit coupling a gap in r²SCAN+rVV10 is usually too narrow, so it needn't be nearer the real one than the gap without."], "caution": "Some of these results are doubtful; see the notes after them.", "structure": {"cell": {"a": 7.609, "b": 13.22, "c": 7.603, "beta": 109.23}, "sites": [["Hg", "4a", 0, 0.0868, 0], ["Zn", "4a", 0.0021, 0.2538, 0.5027], ["Zn", "4a", 0.0018, 0.417, 0.0013], ["Te", "4a", 0.1088, 0.418, 0.3689], ["Te", "4a", 0.1344, 0.2604, 0.871], ["Te", "4a", 0.1372, 0.0925, 0.3911]], "relaxed_in": "r²SCAN+rVV10", "starting_structure": "a calculated one from the Alexandria database"}, "values": {"host_band_gap_eV": 1.44, "stable_charges": [1, -1], "further_charges_may_be_stable": true, "transition_levels": [{"charges": "+1/-1", "above_valence_band_eV": 1.31, "below_conduction_band_eV": 0.12}], "formation_energy_with_fermi_level_at_valence_band_top_eV": {"+1": 1.28, "0": 2.62, "-1": 3.91}, "formation_energy_with_fermi_level_in_mid_gap_eV": 2.0, "growth_for_these_energies": {"favours_the_defect": "most", "chemical_potentials_from_elements_at_0_K_eV": {"La": -4.28, "Hg": 0.0}, "in_equilibrium_with": ["elemental Hg", "solid HgTe from the Materials Project", "solid LaTe₂ from the Materials Project"]}}, "ground_state": {"method": "r²SCAN+rVV10", "program": "our DFT code", "energy_above_hull_meV_per_atom": 4, "magnetic_order": "none"}, "notes_on_the_results": {"notes": ["Aligned by the mean electrostatic potential, HSE06's valence-band top lies 0.23 eV below r²SCAN+rVV10's, and its conduction-band bottom 0.24 eV above r²SCAN+rVV10's, whose gap is 0.97 eV with the supercell's settings. These values leave out spin–orbit coupling, which narrows the ground state's gap by 0.26 eV. Unless it is said below, a deep level stays put while those edges move, so its depth changes by that edge's shift.", "The level (+1/−1) takes more than one electron at once, but there the charge 0 lies 0.03 eV higher, so near that a negative U isn't shown.", "At a charge of +1, it has 6 Te at 3.07 to 3.52 Å, 2 Zn at 3.28 Å and 1 Hg at 3.34 Å, where Hg had 4 Te at 2.81 Å (of which 1 Te is now 4.29 Å away), and lies 1.9 Å off the site. At a charge of −1, it has 1 Hg at 2.97 Å, 6 Te at 3.08 to 3.53 Å and 2 Zn at 3.35 Å, where Hg had 4 Te at 2.81 Å (of which 1 Te is now 4.98 Å away), and lies 2.4 Å off the site, and one Hg atom has moved 0.9 Å off its site.", "These energies put the crystal 4 meV per atom above its competing phases of other formulas, which is within the functional's error, so it is taken as level with them, which narrows the chemical potentials' range or fixes them.", "These further numbers aren't settled. At a charge of 0 the search for a trapped electron found one that is bound by 0.14 eV, but only 24% of it lies on its leading atom. The distortion that traps the electron costs 0.50 eV, so that its light would peak at 0.80 eV.", "At a charge of −1 it has moved so far that it is really an interstitial beside a vacancy. This La has its usual valence at a charge of +1, so at −1 the last electrons may be trapped on the host's atoms beside it. Only the nearest neighbours are listed, so longer bonds may be left out."], "on_the_method": {"known_error": "Twenty donors' levels were 0.15 eV from measured ones on average, but the seven deeper than 0.1 eV were 0.4 off and the worst 1.4; formation energies were 0.5 eV off for Schottky and Frenkel pairs, nearly all in halides, and a like calculation of neutral oxygen vacancies was 0.8 eV off."}}, "run_times": {"this_property": ["Our DFT code, r²SCAN single point, 2 runs (12 atoms): 9 s (3×3×3 k-mesh) and 48 s (5×5×5 k-mesh) on 4 vCPUs.", "Our DFT code, r²SCAN single point with band energies (12 atoms, 4×4×4 k-mesh, bands at 94 k-points): 43 s on 4 vCPUs (Intel Xeon 6975P-C).", "Our DFT code, r²SCAN single point with band energies (12 atoms, 4×4×4 k-mesh, bands at 5 k-points): 3 s on one H100 GPU.", "Our DFT code, HSE06 single point (12 atoms, 36 k-points): 3.5 min on 16 vCPUs (Intel Xeon).", "Our DFT code, r²SCAN single point with band energies (12 atoms, 4×4×4 k-mesh, bands at 4 k-points): 14 s on 4 vCPUs (AMD EPYC 9R45).", "Our DFT code, r²SCAN DFPT Γ-point phonons, permittivity and Born charges with their ground state (12 atoms, 4×4×4 k-mesh, further k-points of its own for the field's response): 18 min on 4 vCPUs (Intel Xeon 6975P-C).", "pydefect, finite-size charge corrections, 14 runs: 2 to 4 s each on 4 vCPUs (AMD EPYC), summing to 34 s.", "Its runs, timed or not, include those on the perfect crystal, and any on an element, but not those behind its hull of competing phases."]}}